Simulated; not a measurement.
{"material": "amorphous Si₆₈Ca₂₆B₆ oxynitride with 45% N", "nominal_atomic_percent": {"B": 2.5, "Ca": 10.85, "N": 26.22, "O": 32.04, "Si": 28.38}, "how_its_cells_were_made": "The learned potential PET-MAD-S 1.6 cooled 6 melts of about 101 atoms (starting temperature 3800 to 4400 K) at 100 to 120 K/ps, with its pressure corrected to DFT's, to 45% of their starting temperature, and then to 300 K in a few ps. VASP, in r²SCAN+rVV10 without spin, then relaxed each glass's atoms and volume at 0 K. Springs kept the hot anions from pairing. So fast a quench leaves more disorder than a real glass has, and the composition may really crystallise or unmix.", "caution": "Some of these results are doubtful; see the notes after them.", "cells": 6, "density": {"method": "The volume that VASP's r²SCAN+rVV10 gave after the learned potential's quench.", "known_error": "It was 4% from the measured density (root mean square) in 45 oxide glasses and dense films.", "g_per_cm3": 2.77}, "thermal_conductivity": {"method": "Calculated by the harmonic theory of Allen and Feldman, in r²SCAN+rVV10 without spin, by our plane-wave PAW DFT code. That relaxed each cell's atoms again at its volume, to 0.003 eV/Å, and found its force constants by perturbation theory, at 500 eV and Γ. They were interpolated to 4×4×4 wavevectors, with the long-ranged forces of the Born charges. A mode's diffusivity sums its couplings to the others by the heat flux, and we gave that sum's delta function a Gaussian's standard deviation of 1.4 to 1.6 meV, which is four spacings of the lower half of the modes. The modes have Bose–Einstein statistics, and the structure is frozen at every temperature. Anharmonicity, the long free paths of sound waves, any electrons' heat and a film's interfaces are left out.", "known_error": "It usually reads low, and it failed its check on films. For about 55 bulk oxide glasses at room temperature, it gave a median 0.8 of the measured value, and 0.65 to 1.1 for eight in ten. About a quarter of those were measured as diffusivities, which we multiplied by our own heat capacities. For 19 oxide and nitride films the median was 0.8 too, but that range was 0.5 to 1.6, and it predicted the changes between one laboratory's films no better than assuming none. In–Zn and In–Ga–Zn oxides read 0.45 to 0.75, and no oxide of Hf or Zr could be checked. Other temperatures are nearly unchecked, and the cold values can be much lower still, as Si₃N₄'s was at 100 K.", "numerical_tests": "In tests on three to fourteen oxide cells each, other k-points, a higher cutoff or HSE06 moved the value at 300 K by under 2%. Twice the atoms moved Al₂O₃'s by 2%, and SiO₂'s by −1 ± 8%. VASP's force constants, with our own sum, agreed within 3% in two cells.", "at_300_k_w_per_m_k": 0.942, "its_standard_error_over_the_cells": 0.03, "by_cell_at_300_k_w_per_m_k": {"1": 0.872, "2": 0.936, "3": 0.972, "4": 1.01, "5": 0.859, "6": 1.0}, "thermal_diffusivity_at_300_k_mm2_per_s": 0.475, "by_temperature_w_per_m_k": {"100 K": 0.434, "150 K": 0.629, "200 K": 0.768, "250 K": 0.868, "300 K": 0.942, "400 K": 1.04, "500 K": 1.1, "600 K": 1.14}}, "minimum_thermal_conductivity": {"method": "Cahill and Pohl's formula, for comparison, with the speeds of sound from Voigt's averages of VASP's r²SCAN+rVV10 elastic constants. For those a learned potential proposed how the ions follow a strain.", "known_error": "For about 75 oxides and nitrides, the value at 300 K was a median 1.0 times the measured one, and 0.7 to 1.6 for eight in ten. Such cells' Young's moduli average about a fifth under the measured ones, so the speeds are probably a tenth low.", "longitudinal_and_transverse_speeds_km_per_s": [7.02, 3.98], "at_300_k_w_per_m_k": 1.2, "at_high_temperature_w_per_m_k": 1.5}, "thermodynamics": {"method": "Our harmonic sums over the same r²SCAN+rVV10 modes of our DFT code, at constant volume.", "known_error": "They weren't checked against measurements. They leave out anharmonicity, expansion, the glass transition and the configurational entropy.", "heat_capacity_j_per_g_k": {"100 K": 0.243, "150 K": 0.394, "200 K": 0.521, "250 K": 0.628, "300 K": 0.716, "400 K": 0.846, "500 K": 0.932, "600 K": 0.99}, "vibrational_entropy_at_300_k_j_per_k_and_mole_of_atoms": 14.0, "zero_point_energy_mev_per_atom": 99.0}, "vibrations": {"method": "Our sums over the same harmonic r²SCAN+rVV10 modes and Allen–Feldman diffusivities of our DFT code, with the cells pooled. A participation ratio is 1 where all atoms share a mode's energy equally.", "known_error": "They weren't checked against measurements. In four cells of various glasses, VASP's wavenumbers agreed within about 5 cm⁻¹ (root mean square). So small a cell describes the lowest band poorly, and overstates a localised mode's participation ratio.", "columns": ["per cent of the modes", "their mean diffusivity in mm²/s", "per cent of the conductivity at 300 K", "their mean participation ratio at Γ", "per cent of the infrared intensity at Γ, by the Born charges of every cell"], "by_wavenumber_per_cm": {"0 to 100": [4.2, 0.937, 13.5, 0.23, 0.5], "100 to 200": [12.8, 0.642, 26.9, 0.33, 2.1], "200 to 300": [13.4, 0.543, 22.2, 0.42, 3.3], "300 to 400": [12.6, 0.452, 15.6, 0.46, 4.1], "400 to 500": [11.6, 0.381, 10.5, 0.43, 8.5], "500 to 600": [7.6, 0.278, 4.2, 0.35, 5.1], "600 to 700": [6.6, 0.22, 2.4, 0.28, 5.4], "700 to 800": [6.7, 0.179, 1.5, 0.24, 9.4], "800 to 900": [6.6, 0.182, 1.2, 0.19, 17.0], "900 to 1000": [6.8, 0.197, 1.0, 0.16, 18.9], "1000 to 1100": [5.8, 0.207, 0.7, 0.14, 12.5], "1100 to 1200": [3.4, 0.17, 0.2, 0.07, 7.2], "1200 to 1300": [1.1, 0.082, 0.0, 0.05, 2.2], "1300 to 1400": [0.3, 0.05, 0.0, 0.02, 1.4], "1400 to 1500": [0.2, 0.044, 0.0, 0.02, 0.9], "1800 to 1900": [0.1, 0.016, 0.0, 0.02, 0.8], "1900 to 2000": [0.1, 0.053, 0.0, 0.02, 0.7]}}, "dielectric_response": {"method": "Perturbation theory in r²SCAN+rVV10 by our DFT code, on a shifted 2×2×2 mesh, with the ions' part from the harmonic modes at Γ. One soft mode can dominate that part in a cell, so these are medians over every cell.", "known_error": "These weren't themselves checked against measurements. In 356 oxide cells both constants were a median 2% above those of a method in VASP, whose static constant erred by about 25% against measured oxides. That one was 1.6 to 1.8 times too high for five of nine films with much La or Zr, and only 0.4 to 0.6 of the four highest measured constants, those of Nb₂O₅, SrTa₂O₆, LaLuO₃ and a bismuth borate.", "electronic_dielectric_constant": 3.15, "static_dielectric_constant": 8.49, "mean_born_charges_e": {"B": 1.76, "Ca": 2.41, "N": -2.21, "O": -1.91, "Si": 3.1}}, "notes_on_the_results": {"caution": ["In these cells, as last relaxed in r²SCAN+rVV10 by our DFT code, boron has only two neighbours within 2 Å at 5 of 15 sites. The learned potential's fast quench often leaves such atoms, which a real glass needn't have. In r²SCAN+rVV10, cells with them typically have a harmonic mode at 1,800 to 2,100 cm⁻¹, which cells without them lack."]}, "run_times": ["r²SCAN+rVV10 relaxation, perturbation theory with a field and Allen–Feldman sums in our DFT code, 6 runs (98 to 103 atoms): 375 to 498 s each on 16 vCPUs (AMD EPYC, Intel Xeon)."]}